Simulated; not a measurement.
{"fragment": "SiF2I", "formula": "SiF2I", "face": "tetragonal WSi₂(112)", "about": "Part of a network of reactions for the thermal atomic layer deposition of WSi2 on itself. The slab was cut from the crystal at rev-vdW-DF2's lattice (a = 3.226, c = 7.858 Å), and is 8.4 Å thick, with its lowest 57% of atoms held and Si outermost. In rev-vdW-DF2 it had the lowest surface energy of 19 endings of 9 low-index faces that aren't polar, each in its smallest cell, at chemical potentials midway between those of the film's equilibria with its two neighbouring solids. In rev-vdW-DF2's tests of this slab with Cl, CO and an adatom, a finer k-mesh than the energies' moved an energy of adsorption by up to 0.005 eV (0.3%), a wider cell (where the site was the same) by 0.04 eV (2.4%), and more held layers by 0.09 eV (5.5%), where the percentages are of those energies' mean size. Its outer atoms shift off their symmetric places, in patterns that lie within 0.02 eV a cell of one another. The film is taken to be this form of the crystal, though it may grow in another, or be amorphous.", "method": "Plane-wave PAW DFT. rev-vdW-DF2 made the structures and vibrations, from starts that learned potentials proposed, and r²SCAN+rVV10, optB88-vdW and RPBE are single points on those structures. optB88-vdW is close kin to rev-vdW-DF2, so their agreement shows little, and RPBE has no dispersion, so it binds large fragments too weakly. A star marks what is adsorbed. Each fragment is alone in its cell on a clean face, where a film that grows is crowded and rough. Energies are electronic, with no zero-point energy unless they say so. The slab is W24Si60, with its lowest 48 atoms held, in a cell of 1.24 nm² by 25 Å, with a dipole correction. Its k-mesh is 2×2 shifted for structures and 3×3 for energies, which are extrapolated from a Gaussian smearing of 0.2 eV. Each energy had a search for lower electronic states. rev-vdW-DF2's also tested for a magnet, and the other methods have spin only where it found one. Free molecules and solids were relaxed in rev-vdW-DF2 too, in cells and meshes of their own, and each method has one cutoff for them and the slab. Atoms count as bonded within 1.22 times the sum of their covalent radii plus 0.1 Å, and hollows of different stacking aren't told apart. Wavenumbers are with the slab held still, so by the reduced mass the stretch of a bond to one of its atoms is too low, by up to about half where that atom is much the lighter.", "search": "The learned potential PET-MAD relaxed 112 starts, which were made by docking it at random sites. It then tried 64 changes to the lowest. Another learned potential relaxed 144 more starts. DFT relaxed 5 of the proposed structures.", "known_errors": ["Against 9 binding energies of H, O and small molecules on Ru, Rh and Ir, derived from measurements, the mean absolute error was 0.33 eV (29% of the mean size) in rev-vdW-DF2, 0.49 (43%) in r²SCAN+rVV10, 0.33 (29%) in optB88-vdW and 0.29 (25%) in RPBE. In rev-vdW-DF2, all of them were too strong. RPBE's error is mostly that of NH₃ and two alkanes, which it binds too weakly or not at all. In rev-vdW-DF2, 7 differences between them of over 0.2 eV (0.61 on average) were 25% off, and 100% had the right sign. So rev-vdW-DF2 missed our pass mark (0.2 eV and 25%, with differences under 50% off and 85% right in sign). Trends between faces are barely tested. No measured case had a halogen, a precursor or a large ligand, or was on Mo or a compound.", "A random 75 early fragments were searched again, about three times as hard and from another seed. In rev-vdW-DF2 that found a state over 0.1 eV lower (3% of a mean formation energy) in 6 of them, by at most 0.8 eV. The larger ones among them had had about 50 to 65 starts on PET-MAD, where later ones have 112."], "first_starts_that_became_something_else_on_PET-MAD": {"SiF2* + I*": 17, "SiFI* + F*": 9, "SiF* + F* + I*": 1, "SiI* + 2 F*": 1}, "formation_energy_eV": {"reaction": "2 HF(g) + SiH4(g) + HI(g) → SiF2I* + 3.5 H2(g)", "rev-vdW-DF2": -4.19, "r²SCAN+rVV10": -4.46, "optB88-vdW": -4.37, "RPBE": -3.35, "range": "1.11 eV, 27% of their mean size (0.27 eV without RPBE)", "signs": "agree"}, "in_rev-vdW-DF2": {"bonded": "Si to 1 Si", "bonds_to_the_slab_Å": {"Si2–Si(s)": [2.34]}, "own_bonds_Å": {"F1–Si2": 1.6, "Si2–F3": 1.6, "Si2–I4": 2.47}, "bader_charge_e": -0.27, "bader_charges_e": {"F1": -0.85, "Si2": 1.93, "F3": -0.85, "I4": -0.5}, "work_function_eV": {"clean": 4.63, "with_it": 5.06}, "largest_move_of_a_slab_atom_Å": 0.07, "wavenumbers_cm-1": "11 20 23 54 138 150 180 192 340 416 813 877", "poses_and_their_eV_above_it_on_the_structures_mesh": [["Si to 1 Si", 0.0], ["Si to 2 Si and 1 W; I to 1 Si", 0.1]], "structure_Å": "F1 0.00 0.00 3.11; Si2 0.85 1.16 2.40; F3 0.33 2.54 3.04; I4 3.21 0.87 3.08; Si(s) 0.74 1.18 0.07"}, "doubts": ["Some of these results are doubtful; see the notes after them."], "notes_on_the_results": {"doubts": ["In DFT 1 of its 5 starts didn't stay whole, and the lowest of those became SiF2* + I*, so this minimum may be a high and short-lived one, whose energy is no guide to how strongly the face binds it."]}, "run_times": ["a search for a fragment's poses with the learned potential PET-MAD (88 atoms): 485 s on 16 vCPUs (AMD EPYC).", "relaxations with a learned potential, and not DFT (88 atoms): 23 s on one shared H100.", "rev-vdW-DF2 relaxation of a slab, 6 runs (84 to 88 atoms): 26 to 166 s each on 16 vCPUs (AMD EPYC).", "rev-vdW-DF2 single point on a slab, with a search for lower electronic states, 3 runs (84 to 88 atoms): 16 to 238 s each on 16 vCPUs (AMD EPYC).", "r²SCAN+rVV10 single point on a slab, with a search for lower electronic states, 2 runs (84 to 88 atoms): 82 to 119 s each on 16 vCPUs (AMD EPYC).", "optB88-vdW single point on a slab, with a search for lower electronic states, 2 runs (84 to 88 atoms): 29 to 156 s each on 16 vCPUs (AMD EPYC, Intel Xeon).", "RPBE single point on a slab, with a search for lower electronic states, 2 runs (84 to 88 atoms): 19 to 376 s each on 16 vCPUs (AMD EPYC, Intel Xeon).", "rev-vdW-DF2 force constants of an adsorbate by finite differences in the DFT code (88 atoms): 235 s on 16 vCPUs (AMD EPYC)."]}